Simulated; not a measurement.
{"formula": "KCaCl3", "space_group": "Pm-3m", "property": "band gap", "method": {"name": "HSE06, without phonons or spin–orbit coupling, but for the values that name the coupling", "program": "our DFT code"}, "values": {"band_gap_eV": 6.14, "gap_type": "indirect", "valence_top_at": "R", "conduction_bottom_at": "Γ", "least_direct_gap_eV": 6.44, "least_direct_gap_at": "Γ", "band_gap_with_spin_orbit_eV": 6.12}, "structure": {"cell": {"a": 5.315}, "sites": [["K", "1a", 0, 0, 0], ["Ca", "1b", 0.5, 0.5, 0.5], ["Cl", "3c", 0, 0.5, 0.5]], "relaxed_in": "r²SCAN+rVV10", "starting_structure": "a calculated one from the Materials Cloud three-dimensional crystals database, as copied in the data set Massive Atomic Diversity"}, "ground_state": {"method": "r²SCAN+rVV10", "program": "our DFT code", "energy_above_hull_meV_per_atom": 67, "band_gap_eV": 5.45, "magnetic_order": "none"}, "repeats": [{"of": "relaxation and ground state", "report": ["VASP relaxed KCaCl₃ again in r²SCAN+rVV10, from our DFT code's structure but with its own starting spins, with VASP's own PAW files and energies of the elements. Our DFT code's values are in brackets.", "It has space group Pm-3m, with a = 5.312 Å (5.315 Å).", "Formation energy: −2.563 eV per atom (−2.567).", "Volume: 29.97 Å³ per atom (30.02).", "Gap in HSE06: 6.15 eV (6.14).", "Gap in r²SCAN+rVV10: 5.45 eV (5.45).", "For the gap, VASP ran HSE06 on a coarse k-mesh. Its gap is corrected by the change in our DFT code's from that mesh to the ground state's, which is under 0.01 eV."], "run_times": {"this_calculation": ["The learned potential PET-OMat, finite-difference Hessian to precondition DFT's relaxation, 2 runs (5 atoms): 6 to 7 s each on 4 vCPUs (Intel Xeon).", "Our DFT code, HSE06 single point with band energies (5 atoms, 3×3×3 k-mesh, bands at 2 k-points): 4 s on 16 vCPUs (AMD EPYC)."]}}, {"of": "a study of the band edges with spin–orbit coupling", "report": ["VASP calculated the crystal again in r²SCAN with spin–orbit coupling, self-consistently and with no atom moved. VASP's levels were taken at the k-points of our DFT code's edges. The bands without the coupling are our DFT code's.", "Band gap with the coupling: 5.54 eV, indirect, from R to Γ.", "Without the coupling, the valence edge at R is a threefold level. With it, the edge there is fourfold, counting spins, and a twofold level lies 64 meV lower, which is the split-off energy.", "Without the coupling, the conduction edge isn't a threefold level that lies clear of the other bands, so it gets no split-off energy.", "The crystal has an inversion, which with time reversal keeps every level twofold, so no band's spins are split."]}], "notes_on_the_results": {"notes": ["The gap with spin–orbit coupling is HSE06's, less the 0.02 eV that the coupling takes from the gap in r²SCAN on this structure.", "The remaining notes are on the crystal's structure and ground state.", "The crystal lies 67 meV per atom above another structure of this formula, one built by analogy with a form of KCaBr₃, in space group Cmcm."], "on_the_method": {"known_error": "In our tests on 19 halides to which it gave over 6 eV, HSE06 was 2 eV narrower than the measured gap on average."}}, "run_times": {"this_property": ["Our DFT code, HSE06 single point (5 atoms, 32 k-points): 9 s on 16 vCPUs (AMD EPYC).", "Our DFT code, r²SCAN single point, 2 runs (5 atoms): 6 s (54 k-points) and 7 s (256 k-points) on 4 vCPUs (AMD EPYC).", "Our DFT code, r²SCAN single point with band energies, 2 runs (5 atoms, 54 k-points): 7 s (bands at 10 k-points) and 8 s (bands at 36 k-points) on 4 vCPUs (AMD EPYC).", "Our DFT code, r²SCAN+SOC single point with band energies (5 atoms, 54 k-points, with a search for the band edges over many further k-points): 5 s on 16 vCPUs (AMD EPYC).", "Together these used 5.6 vCPU-minutes.", "Of these, the runs added for a study of the band edges with spin–orbit coupling (methods run: r²SCAN, r²SCAN+SOC) used 3.2 vCPU-minutes.", "A calculation may also rest on runs that weren't added for it."]}}